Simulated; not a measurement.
{"formula": "Sr2LaPtO6", "space_group": "P2_1/c", "property": "band gap", "method": {"name": "HSE06, without phonons or spin–orbit coupling", "program": "dft", "known_error": "In our one test on a magnet of a 4d or 5d metal HSE06's gap was about 2 eV wider than the measured one, and in 44 magnetic insulators of 3d metals it missed by 0.7 eV on average."}, "notes": ["HSE06 with spin–orbit coupling isn't set up here for magnets.", "Spin–orbit coupling, which is left out, may change this gap.", "Coordinates of k are in the reciprocal axes of the conventional cell.", "The remaining notes are on the crystal's structure and ground state.", "Without a U, r²SCAN can turn an insulating oxide or halide with moments into a metal.", "The magnetic orders were compared without spin–orbit coupling, which is strong on Pt, and can change which is lowest.", "r²SCAN can give a metal moments that are too large, or that the real one lacks, and can choose the wrong order."], "caution": "Some of these results are doubtful; see the notes after them.", "structure": {"cell": {"a": 5.9, "b": 6.006, "c": 10.135, "beta": 124.49}, "sites": [["Sr", "4e", 0.2683, 0.0459, 0.7514], ["La", "2a", 0, 0, 0], ["Pt", "2d", 0.5, 0, 0.5], ["O", "4e", 0.1827, 0.0294, 0.2752], ["O", "4e", 0.2816, 0.6951, 0.0496], ["O", "4e", 0.3689, 0.2333, 0.0537]], "relaxed_in": "r²SCAN", "starting_structure": "a calculated one from the Alexandria database"}, "values": {"band_gap_eV": 1.01, "gap_type": "direct", "valence_top_at": "zone-boundary point k = (0.5, 0.5, 0)", "conduction_bottom_at": "zone-boundary point k = (0.5, 0.5, 0)", "least_direct_gap_eV": 1.01, "band_gap_with_spin_orbit_eV": null, "sizes_of_the_largest_moments_within_atomic_spheres_μB": {"Pt": 0.41, "O": 0.11}}, "ground_state": {"method": "r²SCAN", "program": "dft", "energy_above_hull_meV_per_atom": 41, "band_gap_eV": 0.0, "band_gap_with_spin_orbit_eV": 0.0, "magnetic_order": "ferromagnetic"}, "notes_on_the_results": {"notes": ["Both edges belong to the minority spin.", "The conduction bands are as low at Γ, to within 0.01 eV.", "HSE06 can hold up moments and open a false gap in a compound of a 4d or 5d metal that is really a metal, as many ruthenates and molybdates are.", "The structure was relaxed as a metal's, since r²SCAN leaves it no gap.", "The remaining notes are on the crystal's structure and ground state.", "Spin–orbit coupling takes the ground state's density of states at the Fermi level from 0.36 to 0.50 per eV per atom.", "Spin–orbit coupling takes the ground state's largest spin moment from 0.35 to 0.21 μB."]}, "run_times": {"this_property": ["HSE06 single point with band energies, 2 runs (20 atoms, 60 k-points, spin-polarised): 2.6 min (bands at 13 k-points) and 2.7 min (bands at 5 k-points) on 16 vCPUs (AMD EPYC)."]}}